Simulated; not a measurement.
{"formula": "BaPdGa3", "space_group": "Cmcm", "property": "optical response and colour of a metal", "method": {"name": "r²SCAN", "program": "dft", "known_error": "In our tests on 21 metals, its reflectance near 633 nm missed the measured one by 4 percentage points in the median, but by 19 to 28 in copper, TiN and AuAl₂, and in an earlier test by 38 in VN."}, "notes": ["The spectrum is that of independent particles, without local fields or spin–orbit coupling. The free electrons' damping isn't calculated, but taken as 0.1 eV. The transitions between bands are smeared by 0.1 eV, and their lifetimes, which would smooth peaks and dips, are left out.", "A reflectance is a flat surface's at normal incidence, and the colour is that of its mirror reflection in daylight. They and ε are means over polarisations. The film is free-standing and has that mean ε, and the sunlight is AM1.5G. The sphere is far smaller than the wavelength, and a value for a range is a mean over photon energy. The dip is the lowest clear local minimum from 390 to 750 nm, and its place is only rough.", "The lowest plasmon is taken as the first energy at which ε₁ rises through zero with an ε₂ under 2, or under 5 if that zero is sharp. The strongest peak of energy loss can lie far higher. Over 8 eV ε₁ often grazes zero, so the plasmon can be many eV wide, and another zero could have counted. Its energy hasn't been tested against measurement."], "values": {"unscreened_plasma_energy_of_free_electrons_eV": 3.99, "least_unscreened_plasma_energy_over_polarisations_eV": 3.44, "polarisation_of_plasmon_and_onset": "along c", "lowest_plasmon_eV": 11.64, "interband_onset_eV": null, "reflectance_percent": {"450 nm": 41, "550 nm": 56, "633 nm": 62, "650 nm": 63}, "permittivity_at_633_nm": {"ε1": -8.3, "ε2": 15}, "dip_in_reflectance": {"wavelength_nm": 440, "reflectance_percent": 40}, "interband_ε2": {"0.5 eV": 72, "0.75 eV": 51, "1 eV": 37, "1.25 eV": 33, "1.5 eV": 24, "2 eV": 14, "3 eV": 9.8, "5 eV": 6.7}, "plasmonic_quality_−ε1/ε2_at_633_nm": 0.56, "colour_CIELAB": {"L*": 80, "a*": -1, "b*": 14, "C*": 14}, "sunlight_absorbed_by_an_opaque_piece_percent": 38, "daylight_through_a_10_nm_film_percent": 33, "width_of_hyperbolic_range_eV": 0.0, "absorption_of_a_small_sphere_in_water_um2_per_um3": {"400 to 700 nm": 22, "700 to 1350 nm": 5.0}, "mean_interband_ε2_from_800_to_2500_nm": 42}, "structure": {"cell": {"a": 6.555, "b": 10.714, "c": 6.175}, "sites": [["Ba", "4c", 0, 0.2373, 0.25], ["Pd", "4c", 0, 0.8968, 0.25], ["Ga", "4c", 0, 0.6512, 0.25], ["Ga", "8e", 0.2722, 0, 0]], "relaxed_in": "r²SCAN", "starting_structure": "a guess, made by putting other elements into another crystal's structure, and relaxing or resizing it with learned potentials"}, "ground_state": {"method": "r²SCAN", "program": "dft", "energy_above_hull_meV_per_atom": 5, "magnetic_order": "none"}, "notes_on_the_results": {"notes": ["The free electrons' plasma energy is 3.99 eV (4.2 along a, 3.4 along b and 4.3 along c). The plasmon is given for light polarised along c, where the crystal conducts best. With the transitions between bands, the lowest plasmon lies at 11.64 eV, where that polarisation's ε₁ rises through zero and ε₂, with the free electrons' part, is 0.75.", "Up to 8 eV, the mean ε₂ of the transitions between bands has a local peak of 12 at 3.8 eV. For light polarised along c, the ε₂ of the transitions between bands is already over 1 at 0.3 eV, the lowest energy that is looked at, so no onset is given. A clear window, in which it stays under 1 just above the plasmon, is looked for only where the plasmon lies under 5 eV.", "At 633 nm, depending on the polarisation, it reflects 65% along a, 59% along b and 62% along c, a contrast of 7 points by the unrounded values.", "The absorption of a small sphere of it in water has no strong, clear peak between 0.5 and 5 eV, but rises to 82 μm² per μm³ by 5 eV. The sphere's plasmon needs ε₁ near −3.5 and a small ε₂.", "From 2.60 eV to 3.81 eV, ε₁ is negative for one polarisation and positive for another. But to count as hyperbolic it has to be larger in size than ε₂ in both, and no such range is 0.05 eV wide. Within that stretch it comes nearest at 2.73 eV, where ε is −1.9 + 8.4i along a, 2.1 + 6.6i along b and −3.3 + 10i along c."]}, "run_times": {"this_property": ["r²SCAN single point with independent-particle optics (10 atoms, 300 k-points, 150-point k-mesh for the optics, 151 bands, k·p interpolation between the k-points): 1.9 min on 4 vCPUs (AMD EPYC)."]}}